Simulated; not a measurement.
{"formula": "La6InGa2", "space_group": "Immm", "property": "Bader charges", "method": {"name": "r²SCAN, with Bader's analysis of the density", "program": "our DFT code", "known_error": "In our tests on over 100 crystals, our DFT code's and VASP's mean charges of an element differed by 0.01 e in the median, and by about 0.3 e at most, in perchlorates, where our DFT code's match a calculation with all the electrons."}, "notes": ["Sites are numbered by element in the order of the structure's list, and are given only where an element's atoms differ by 0.05 e or more.", "A Bader charge is not an oxidation state: in a salt it's usually smaller, and in an alloy it also counts how the atoms share the space.", "Our own script averages the atoms' charges, and gives any maximum of the density on a bond between two like atoms of a non-metal or metalloid to those atoms.", "Electrons between the atoms, as in an electride, count as an atom's unless the density has a maximum there."], "structure": {"cell": {"a": 10.209, "b": 10.414, "c": 11.094}, "sites": [["La", "8l", 0, 0.1998, 0.2402], ["La", "8m", 0.2968, 0, 0.3245], ["La", "8n", 0.2786, 0.1782, 0], ["In", "2a", 0, 0, 0], ["In", "2c", 0.5, 0.5, 0], ["Ga", "4g", 0, 0.3556, 0], ["Ga", "4j", 0.5, 0, 0.1176]], "relaxed_in": "r²SCAN", "starting_structure": "a calculated one from the Alexandria database"}, "values": {"mean_charges_e": {"La": 0.85, "In": -1.94, "Ga": -1.58}, "charges_of_unlike_sites_e": {"La1": 0.69, "La2": 0.92, "La3": 0.95, "In1": -1.79, "In2": -2.1, "Ga1": -1.55, "Ga2": -1.61}, "mean_basin_volumes_Å3": {"La": 31.3, "In": 45.7, "Ga": 30.6}}, "ground_state": {"method": "r²SCAN", "program": "our DFT code", "energy_above_hull_meV_per_atom": 35, "magnetic_order": "none"}, "run_times": {"this_property": ["Our DFT code, r²SCAN single point with Bader charges (18 atoms, 192 k-points): 25 s on 16 vCPUs (AMD EPYC)."]}}